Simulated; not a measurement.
{"formula": "CoPS", "space_group": "Pca2_1", "property": "elastic stiffness", "method": {"name": "r²SCAN, from the stresses under strains of about 1% with the atoms relaxed, at 0 K", "program": "dft", "known_error": "In our tests of r²SCAN on semiconductors and insulators without moments, the bulk modulus was typically 6% from the measured one (167 crystals), and the shear modulus 4%, mostly too high (57)."}, "notes": ["The constants are the independent ones, in Voigt's notation, with x along a and y in the plane of a and b.", "The first three moduli are a polycrystal's, as Hill's means of Reuss's and Voigt's bounds, and they give the sound speeds and the Debye temperature. The hydrostatic bulk modulus is a single crystal's, in the limit of zero pressure. The minimum conductivity is Cahill's estimate of what vibrations alone would carry in the same solid fully disordered, at high temperature, and isn't the crystal's.", "An elastically stable crystal can still have unstable vibrations.", "The remaining notes are on the crystal's structure and ground state.", "The gap in r²SCAN is typically 20 to 30% too narrow, by our tests."], "structure": {"cell": {"a": 5.401, "b": 5.422, "c": 5.39}, "sites": [["Co", "4a", 0.0044, 0.2464, 0], ["P", "4a", 0.1152, 0.1307, 0.3835], ["S", "4a", 0.1143, 0.6373, 0.1119]], "relaxed_in": "r²SCAN", "starting_structure": "a calculated one from the Open Quantum Materials Database"}, "values": {"bulk_modulus_GPa": 159, "shear_modulus_GPa": 138, "young_modulus_GPa": 321, "poisson_ratio": 0.16, "elastically_stable": true, "elastic_constants_GPa": {"C11": 394, "C12": 40.5, "C13": 43.0, "C22": 390, "C23": 39.0, "C33": 398, "C44": 117, "C55": 116, "C66": 118}, "density_g_per_cm3": 5.13, "hydrostatic_bulk_modulus_GPa": 159, "bulk_modulus_bounds_GPa": [159, 159], "shear_modulus_bounds_GPa": [135, 141], "universal_anisotropy_index": 0.21, "bulk_over_shear_modulus": 1.15, "young_moduli_along_x_y_z_GPa": [386, 382, 391], "linear_compressibilities_along_x_y_z_per_TPa": [2.09, 2.14, 2.08], "longitudinal_sound_speed_km_per_s": 8.17, "transverse_sound_speed_km_per_s": 5.19, "mean_sound_speed_km_per_s": 5.7, "debye_temperature_K": 719, "minimum_lattice_thermal_conductivity_W_per_m_K": 1.9}, "measured": ["Measured on CoPS (pyrite-type derivative): density 5.08 g/cm³ (298 K, tetragonal, X-ray density)."], "ground_state": {"method": "r²SCAN", "program": "dft", "energy_above_hull_meV_per_atom": 0, "magnetic_order": "none"}, "run_times": {"this_property": ["r²SCAN relaxation in a fixed cell for the elastic constants, 6 runs (12 atoms, 108 k-points, 4 steps): 13 to 14 s each on 16 vCPUs (AMD EPYC), summing to 82 s."]}}